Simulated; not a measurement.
{"formula": "Ba6IrCu", "space_group": "R-3", "property": "magnetic moments under pressure", "method": {"name": "r²SCAN, from cells of slightly less and more volume with the shape and atoms relaxed, at 0 K", "program": "dft", "known_error": "In our tests of r²SCAN on three strongly magnetic metals, the net moment's fall with pressure was within 12% of the measured one in two of them, but three times too small in YFe₂, and in 29 crystals whose d ln m/d ln V was 1 or more, another meta-GGA found no magnetic order in half, and typically differed by a factor of two in the rest."}, "notes": ["The values leave out spin–orbit coupling."], "caution": "The crystal's structure or ground state is in some doubt; see the notes after the results.", "values": {"log_moment_slope_with_log_volume": -0.87, "hydrostatic_bulk_modulus_GPa": 12.1}, "structure": {"cell": {"a": 7.87, "c": 22.519}, "sites": [["Ba", "18f", 0.0071, 0.3189, 0.0795], ["Ir", "3a", 0, 0, 0], ["Cu", "3b", 0, 0, 0.5]], "relaxed_in": "r²SCAN", "starting_structure": "a calculated one from the Alexandria database"}, "ground_state": {"method": "r²SCAN", "program": "dft", "energy_above_hull_meV_per_atom": 50, "magnetic_order": "ferromagnetic", "kind_of_order_is_decided_in_this_method": false}, "notes_on_the_results": {"notes": ["With 2% less and more volume (steps of 0.02 in ln V), and the shape and atoms relaxed, in the same magnetic order, the pressure changes by +0.25 and −0.23 GPa, which is a bulk modulus of 12.1 GPa. Each 1% of volume changes a by 0.37% and c by 0.25%.", "The integral of the spin density's size, which is 0.26 μB per atom, changes by +1.49% when squeezed and by −2.01% when stretched, so d ln m/d ln V is −0.87. The net moment changes by +0.042 and −0.046 μB per formula unit.", "The remaining notes are on the crystal's structure and ground state.", "The magnetic order is undecided, since no order with opposed spins was tried. DFT often gives a metal weak moments that the real one lacks, so this one's may not be real."]}, "run_times": {"this_property": ["r²SCAN relaxation in a fixed cell, 5 runs (8 atoms, 245 k-points, spin-polarised): from 26 s (1 step) to 48 s (3 steps) on 16 vCPUs (AMD EPYC), summing to 3.0 min."]}}